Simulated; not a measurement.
{"fragment": "CoCl2", "formula": "CoCl2", "covered_by": "N(CH3)2*, 4 in the cell, or 3.6 a nm²", "face": "CoSi₂(111)", "about": "Part of a network of reactions for the thermal atomic layer deposition of CoSi2 on itself. The slab was cut from the crystal at rev-vdW-DF2's lattice (a = 5.349 Å), and is 10.7 Å thick, with its lowest 50% of atoms held and Si outermost. In rev-vdW-DF2 it had the lowest surface energy of 18 endings of 9 low-index faces that aren't polar, each in its smallest cell, at chemical potentials midway between those of the film's equilibria with its two neighbouring solids. In rev-vdW-DF2's tests of this slab with Cl, CO and an adatom, a finer k-mesh than the energies' moved an energy of adsorption by up to 0.02 eV (1.6%), a wider cell (where the site was the same) by 0.01 eV (1.2%), and more held layers by 0.09 eV (7.5%), where the percentages are of those energies' mean size.", "method": "Plane-wave PAW DFT in our DFT code. rev-vdW-DF2 made the structures and vibrations, from starts that learned potentials proposed, and r²SCAN+rVV10, optB88-vdW and RPBE are single points on those structures. optB88-vdW is close kin to rev-vdW-DF2, so their agreement shows little. RPBE has no dispersion, so it binds large fragments too weakly, to the slab and to each other. A star marks what is adsorbed. Energies are electronic, with no zero-point energy unless they say so. PET-MAD ran with D3 dispersion. The slab is Co36Si72, with its lowest 54 atoms held, in a cell of 1.12 nm² by 27.5 Å, with a dipole correction. Its k-mesh is 2×2 shifted for structures and 3×3 shifted for energies, which are extrapolated from a Gaussian smearing of 0.2 eV. Each energy had a search for lower electronic states. rev-vdW-DF2's also tested for a magnet, and the other methods have spin only where it found one. In a bond or a structure the slab's atoms are marked (s) and the layer's (l), and z is from the slab's highest atom under the layer alone. Atoms count as bonded within 1.22 times the sum of their covalent radii plus 0.1 Å, and hollows of different stacking aren't told apart. Wavenumbers are with the slab held still, so by the reduced mass the stretch of a bond to one of its atoms is too low, by up to about half where that atom is much the lighter. The layer is held still too, so the stretch of a heavy atom's bond to one of its light atoms can be several times too low. The layer's copies are spectators, and whatever the equation names is added to them. Every structure has that same count, which stay whole on the slab but are arranged anew, and its energy is taken against the layer alone, as its own search arranged it, which needn't be the lowest way. What is added can squeeze the spectators into the rest of a small cell, which can cost more than on a wide face at this coverage. Only a metal atom that is added, bare or in a complex, may bond to spectators, and not if one of its ligands is their like. Any other bond to one counts as another species, and so as another step. Whether such a layer would form, or last at a process's temperature, isn't tested here.", "the_layer_alone_in_rev-vdW-DF2": {"copies_by_their_bonds": {"N to 1 Co and 1 Si": 4}}, "known_errors": ["Against 9 binding energies of H, O and small molecules on Ru, Rh and Ir, derived from measurements, the mean absolute error was 0.33 eV (29% of the mean size) in rev-vdW-DF2, 0.49 (43%) in r²SCAN+rVV10, 0.33 (29%) in optB88-vdW and 0.29 (25%) in RPBE. In rev-vdW-DF2, all of them were too strong. RPBE's error is mostly that of NH₃ and two alkanes, which it binds too weakly or not at all. In rev-vdW-DF2, 7 differences between them of over 0.2 eV (0.61 on average) were 25% off, and 100% had the right sign. So rev-vdW-DF2 missed our pass mark (0.2 eV and 25%, with differences under 50% off and 85% right in sign). Trends between faces are barely tested. No measured case had a halogen, a precursor or a large ligand, or was on Mo or a compound.", "In all 26 whole reactions that were checked against tabulated enthalpies (of metal halides, carbonyls and RuO₄), all four methods put the way from the gaseous precursor to the film too far uphill, by a mean 1.6 to 1.9 eV a molecule (47% to 57% of the mean size). Their spread doesn't show this error, and how it's shared among the steps is unknown.", "That check is of clean faces. Among spectators only two values were checked, water's binding among O on Ru and CO's barrier to burning among O on Rh (with 0.44 of a layer, against the measured 0.5), and the mean absolute error was 0.18 eV (20% of the mean size) in rev-vdW-DF2, 0.33 (37%) in r²SCAN+rVV10, 0.18 (21%) in optB88-vdW and 0.27 (30%) in RPBE. These are too few for a pass.", "A lower arrangement may exist. A fragment that is no step's reactant has seldom had such a start.", "Of 161 random states and tops on covered faces, a search twice as long from another seed found one lower by over 0.1 eV for 29 (18%), by 1.12 eV at most, and only a higher one for 25. It found one for 1 of the 2 that had none.", "In 14 random cases with no spin in the narrower cells, VASP's r²SCAN+rVV10 gave the saddles' heights over their two ends within 0.008 eV of this program's on average (1.0% of their mean size), and 0.04 eV at worst."], "search": "The learned potential PET-MAD relaxed 56 starts, and then 32 changes to the lowest. The starts brought the free molecule down onto the layer or into a hole in it, or took its poses from the clean face, so a lower form may lie behind a barrier. Some were set aside, as a spectator broke up (2 starts). Another learned potential relaxed the lowest again. DFT relaxed 4 of the proposed structures.", "reaction": "CoCl2(g) → CoCl2*", "its_energy_eV": {"covered": {"rev-vdW-DF2": -3.43, "r²SCAN+rVV10": -2.82, "optB88-vdW": -3.31, "RPBE": -1.62, "range": "1.81 eV, 65% of their mean size (0.61 eV without RPBE)", "signs": "agree"}, "clean": {"rev-vdW-DF2": -3.55, "r²SCAN+rVV10": -2.99, "optB88-vdW": -3.37, "RPBE": -2.37}}, "rise_from_the_clean_face_eV": {"rev-vdW-DF2": 0.13, "r²SCAN+rVV10": 0.17, "optB88-vdW": 0.06, "RPBE": 0.75, "range": "0.69 eV, 249% of their mean size (0.11 eV without RPBE)", "signs": "agree"}, "entrance": "PET-MAD pressed the molecule through the layer onto the slab and lifted it off in several ways, and DFT relaxed only the highest point of the lowest one or two, with the height of its centre held and springs that keep its bonds from stretching far, which can raise it. A point whose layer then moved by over 0.8 Å is passed over, so the easiest way in may be lower. It lay 4.8 Å from the slab, and at -1.04 eV against the free molecule in rev-vdW-DF2. So no clear barrier over the gas was seen, but the potential may hide one further in.", "in_rev-vdW-DF2": {"bonded": "Co to 3 Co and 4 Si; Cl to 1 Si", "bonded_on_the_clean_face": "Co to 3 Co and 4 Si; Cl to 1 Si (×2)", "bonds_to_the_slab_Å": {"Co1–Si(s)": [2.28, 2.31, 2.42, 2.48], "Co1–Co(s)": [2.62, 2.73, 2.74], "Cl3–Si(s)": [2.33]}, "own_bonds_Å": {"Co1–Cl2": 2.25, "Co1–Cl3": 2.31}, "bader_charge_e": -1.02, "bader_charges_e": {"Co1": 0.16, "Cl2": -0.57, "Cl3": -0.61}, "work_function_eV": {"the_layer_alone": 3.21, "with_it": 4.01}, "wavenumbers_cm-1": "78 117 126 131 168 182 202 270 307", "to_the_nearest_spectators_Å": ["Cl3–H(l) 2.46", "Cl3–H(l) 2.46", "Cl2–H(l) 3.00"], "structure_Å": "Co1 0.00 0.00 0.80; Cl2 -0.06 1.28 2.65; Cl3 -0.05 -1.80 2.26; Si(s) 0.02 -0.13 -1.61; Co(s) -1.86 -1.22 -0.78; Co(s) 1.85 -1.24 -0.80; Co(s) 0.01 2.04 -0.84; Si(s) -0.01 -2.35 0.00; Si(s) -1.85 0.95 -0.12; Si(s) 1.91 0.95 -0.10; H(l) 1.95 -3.11 1.65; H(l) -1.97 -3.20 1.63; H(l) -3.05 1.13 2.60"}, "run_times": ["a search for a fragment's layers with the learned potential PET-MAD (189 atoms): 5,840 s on 16 vCPUs (AMD EPYC).", "anneals by molecular dynamics, and relaxations with a learned potential, and not DFT (144 atoms): 57 s on one shared H100.", "relaxations with a learned potential, and not DFT, 2 runs (144 to 147 atoms): 1 to 2 s each on one shared H100.", "rev-vdW-DF2 relaxation of a slab in our DFT code, 9 runs (144 to 147 atoms): 57 to 346 s each on 16 vCPUs (AMD EPYC, Intel Xeon).", "rev-vdW-DF2 single point on a slab in our DFT code, with a search for lower electronic states, 6 runs (144 to 147 atoms): 56 to 880 s each on 16 vCPUs (AMD EPYC, Intel Xeon).", "a search for a fragment's poses with the learned potential PET-MAD (111 atoms): 1,272 s on 16 vCPUs (AMD EPYC).", "a search for a fragment's poses among spectators with the learned potential PET-MAD (147 atoms): 1,635 s on 16 vCPUs (AMD EPYC).", "r²SCAN+rVV10 single point on a slab in our DFT code, with a search for lower electronic states, 3 runs (144 to 147 atoms): 167 to 220 s each on 16 vCPUs (AMD EPYC).", "optB88-vdW single point on a slab in our DFT code, with a search for lower electronic states, 3 runs (144 to 147 atoms): 66 to 76 s each on 16 vCPUs (AMD EPYC).", "RPBE single point on a slab in our DFT code, with a search for lower electronic states, 3 runs (144 to 147 atoms): 48 to 77 s each on 16 vCPUs (AMD EPYC, Intel Xeon).", "rev-vdW-DF2 force constants of an adsorbate by finite differences in our DFT code (147 atoms): 271 s on 16 vCPUs (AMD EPYC).", "rev-vdW-DF2 relaxation with a molecule's height held in our DFT code, with the learned potential PET-MAD choosing the steps, 2 runs (147 atoms): 727 to 951 s each on 16 vCPUs (AMD EPYC).", "rev-vdW-DF2 single point on a slab in our DFT code, with a search for lower electronic states (147 atoms): 581 s on 32 vCPUs (AMD EPYC).", "r²SCAN+rVV10 single point on a slab in our DFT code, with a search for lower electronic states (147 atoms): 2,876 s on 32 vCPUs (AMD EPYC).", "optB88-vdW single point on a slab in our DFT code, with a search for lower electronic states (147 atoms): 1,125 s on 32 vCPUs (AMD EPYC).", "RPBE single point on a slab in our DFT code, with a search for lower electronic states (147 atoms): 804 s on 32 vCPUs (AMD EPYC)."]}